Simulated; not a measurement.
{"formula": "Sr3CaCu", "space_group": "Pm-3m", "property": "magnetic ground state among collinear orders", "method": {"name": "r²SCAN", "program": "dft", "known_error": "On metals with no moment on V to Ni or in an f shell in our tests, it told rightly whether a magnet has a net moment or is an antiferromagnet in 4 of 7, gave moments to 7 of 18 that have no magnetic order, and made weak magnets' moments several times too large. Its competing phases and elements may have used any of our builds. Put on one zero, their energies agreed within 0.13 meV per atom in nine of ten, but about one magnetic run in fifty ended in another state."}, "notes": ["The moments are spins alone, and a site's is that within a sphere whose radius is about 0.4 of its atom's shortest bond."], "caution": "Some of these results are doubtful; see the notes after them.", "structure": {"cell": {"a": 6.086}, "sites": [["Sr", "3c", 0, 0.5, 0.5], ["Ca", "1a", 0, 0, 0], ["Cu", "1b", 0.5, 0.5, 0.5]], "relaxed_in": "r²SCAN", "starting_structure": "a calculated one from the Alexandria database"}, "values": {"magnetic_order": "ferromagnetic", "kind_of_order_is_decided_in_this_method": true, "net_moment_μB_per_formula_unit": 0.23, "magnetisation_T": 0.012, "site_moments_μB": {"Ca": 0.1, "Cu": -0.04}, "spin_polarisation_at_fermi_level_percent": -3, "list_of_orders": [{"order": "parallel spins", "energy_meV_per_magnetic_atom": 0}, {"order": "no moments", "energy_meV_per_magnetic_atom": 16.1}]}, "ground_state": {"method": "r²SCAN", "program": "dft", "energy_above_hull_meV_per_atom": 81}, "notes_on_the_results": {"notes": ["By their coarse meshes of k-points, the list's energies can be several meV off.", "The polarisation is averaged over about 0.1 eV, and is negative since it favours the minority spin.", "DFT often gives a metal weak moments that the real one lacks, so this one's may not be real.", "This is the lowest state found from four collinear starts. The list's distances and energies, per Ca, are from rougher runs with fewer k-points, on the structure relaxed from parallel spins. With the two compared states relaxed and with the full k-points, the best other state lies 11.5 meV per Ca higher."]}}